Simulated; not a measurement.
{"formula": "CeNi2Al3", "space_group": "P6/mmm", "property": "relaxed structure and ground state", "method": {"name": "rVV10", "program": "VASP 6.6.1", "in_general": "The crystal is relaxed with density functional theory in VASP, a plane-wave PAW code, using rVV10, a nonlocal van der Waals functional, with spin. DFT starts from a learned potential's guess (PET-MAD or PET-OMat) where that lies near the starting structure, and from the starting structure too where the guess goes far. A few collinear magnetic orders are tried wherever a moment survives, and the relaxation keeps the starting symmetry unless such an order lowers it. All this is at 0 K, for perfectly ordered crystals, without zero-point energy, spin–orbit coupling or a Hubbard U. VASP gives the energies, forces and stresses, and our own optimiser moves the atoms and the cell, with the stress corrected for the finite cutoff."}, "notes": ["Ce's 4f electrons are in the valence. Functionals often place such levels poorly, and we haven't tested rVV10 on them."], "structure": {"cell": {"a": 5.302, "c": 4.059}, "sites": [["Ce", "1a", 0, 0, 0], ["Ni", "2c", "1/3", "2/3", 0], ["Al", "3g", 0.5, 0, 0.5]], "relaxed_in": "rVV10", "starting_structure": "a calculated one from the Materials Project", "before_relaxation": {"space_group": "P6/mmm", "cell": {"a": 5.25, "c": 4.016}, "sites": [["Ce", "1a", 0, 0, 0], ["Ni", "2c", "1/3", "2/3", 0], ["Al", "3g", 0.5, 0, 0.5]]}}, "values": {"volume_Å3_per_atom": 16.47, "density_g_per_cm3": 5.69, "formation_energy_eV_per_atom": -0.606, "band_gap_eV": 0.0, "magnetic_order": "none"}, "notes_on_the_results": {"notes": ["Relaxed CeNi₂Al₃: space group P6/mmm, 6 atoms in the primitive cell, 16.47 Å³ per atom, 5.69 g/cm³", "Neighbours: Ce has 6 Ni at 3.06 Å and 12 Al at 3.34 Å. Ni has 6 Al at 2.54 Å, 3 Ce at 3.06 Å and 3 Ni at 3.06 Å. Al has 4 Ni at 2.54 Å, 4 Al at 2.65 Å and 4 Ce at 3.34 Å [icosahedron].", "Formation energy: −0.606 eV per atom, from fcc Ce (space group Fm-3m), ferromagnetic fcc Ni (space group Fm-3m) and fcc Al (space group Fm-3m).", "Magnetism: no moments. No lower state came from starting with parallel or opposed spins.", "Band gap (rVV10): none, so it is a metal. The density of states at the Fermi level, averaged over about 0.1 eV, is 0.89 per eV per atom."]}, "run_times": {"this_calculation": ["VASP, rVV10 single point, 16 runs: from 57 s (6 atoms, 288 k-points, light settings) to 7.4 min (12 atoms, 144 k-points, spin-polarised, light settings) on 16 vCPUs, summing to 63 min.", "The learned potential PET-OMat, finite-difference Hessian to precondition DFT's relaxation (6 atoms): 10 s on 4 vCPUs (Intel Xeon).", "VASP, rVV10 relaxation (6 atoms, 288 k-points, 3 steps): 8.3 min on 16 vCPUs (AMD EPYC).", "VASP, rVV10 single point with band energies (6 atoms, 640 k-points, bands at 116 k-points): 4.3 min on 16 vCPUs (AMD EPYC).", "Together these used 20 vCPU-hours."]}}